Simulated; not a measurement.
{"formula": "Pd6Au5Al", "space_group": "Immm", "property": "Bader charges", "method": {"name": "r²SCAN, with Bader's analysis of the density", "program": "our DFT code", "known_error": "In our tests on over 100 crystals, our DFT code's and VASP's mean charges of an element differed by 0.01 e in the median, and by about 0.3 e at most, in perchlorates, where our DFT code's match a calculation with all the electrons."}, "notes": ["Sites are numbered by element in the order of the structure's list, and are given only where an element's atoms differ by 0.05 e or more.", "A Bader charge is not an oxidation state: in a salt it's usually smaller, and in an alloy it also counts how the atoms share the space.", "Our own script averages the atoms' charges, and gives any maximum of the density on a bond between two like atoms of a non-metal or metalloid to those atoms.", "Electrons between the atoms, as in an electride, count as an atom's unless the density has a maximum there.", "The values leave out spin–orbit coupling."], "structure": {"cell": {"a": 4.318, "b": 6.933, "c": 12.757}, "sites": [["Pd", "4g", 0, 0.2823, 0], ["Pd", "8l", 0, 0.2324, 0.3427], ["Au", "2b", 0, 0.5, 0.5], ["Au", "4i", 0, 0, 0.1598], ["Au", "4j", 0.5, 0, 0.3189], ["Al", "2c", 0.5, 0.5, 0]], "relaxed_in": "r²SCAN", "starting_structure": "a calculated one from the Alexandria database"}, "values": {"mean_charges_e": {"Pd": -0.2, "Au": -0.14, "Al": 1.88}, "charges_of_unlike_sites_e": {"Pd1": -0.29, "Pd2": -0.15, "Au1": -0.11, "Au2": -0.12, "Au3": -0.17}, "mean_basin_volumes_Å3": {"Pd": 16.1, "Au": 17.6, "Al": 6.5}}, "ground_state": {"method": "r²SCAN", "program": "our DFT code", "energy_above_hull_meV_per_atom": 0, "magnetic_order": "none"}, "run_times": {"this_property": ["Our DFT code, r²SCAN single point with Bader charges (12 atoms, 480 k-points): 15 s on 16 vCPUs (AMD EPYC)."]}}